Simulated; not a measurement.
{"series": "a molecule that passivates one dangling bond and frees an H atom (at H106, a dangling bond on Ge, backed by two Si and one Ge) in a stack of SiO₂ on relaxed Si₀.₂₅Ge₀.₇₅(001), by the molecule", "what_changes": "the molecule", "about": "These values are gathered from the members' own records, and the series may have further members that aren't given here. A pair of members is compared in the methods that have both. The methods disagree on it if two put it in opposite orders, each by more than any stated margin, and it's otherwise too close to tell if one is within that margin. Signs are counted likewise. A percentage is null where the mean size is within the margin. Agreement between methods doesn't show that they're right.", "quantities": [{"quantity": "the barrier from the start, in eV", "methods_and_checks": ["Plane-wave PAW DFT, with waves that fade out about a cutoff of 510 eV and end at 561, the one k-point (¼, ¼, ¼) and 0.01 eV of Gaussian smearing. A learned potential proposed each route, and r²SCAN and HSE06 each relaxed its ends and its elastic band, unless a member's note says otherwise. The other hybrids are single points on HSE06's path, and the other functionals on r²SCAN's. Each member has its own lowest route, so the partner atoms can differ, as well as what the series changes. A route has a start and an end. Each is this route's own local minimum, with the reactants or the products side by side, and their lowest form can lie well under it. A site alone was relaxed once from the clean stack's structure, with no search for lower forms. Against 10 measured activation energies of H₂'s reaction with dangling bonds and of the H's loss, with zero-point terms, HSE06 was 0.35 eV off on average (16% of their size). That missed our marks, but beat predicting no change between like cases. The others' mean misses were: HISS 0.36 eV (17%), r²SCAN 0.39 eV (18%). At the Si and Ge of a channel, its barriers counted from H₂ in the gas were on average 0.33 eV too low (21%), and its energies to free an H atom 0.48 eV too high (18%). Some of the measured barriers count from H₂ dissolved in the oxide, which could move that first error by 0.1 eV (6%) either way. Those are all in Si, SiGe, SiC or SiO₂, and no other material's, passivant's or step's energy was checked. On SiO₂ on relaxed Si₀.₂₅Ge₀.₇₅(001): The alloy's order has two planes of pure Ge and two of half Ge in turn, which a trend with depth will follow."], "members": [{"member": "HF", "note": "In HSE06 and r²SCAN the H that is given off ends bonded to Si90, and not as a free atom. In HSE06 and r²SCAN the program warned that an end may lie above its minimum, which would make the barrier from it too low. In r²SCAN another route's end, with the products placed otherwise, lies 0.40 eV under this one's, so the barrier from there is that much higher.", "HSE06": 1.33, "HISS": 1.52, "LC-ωPBE": 1.62, "r²SCAN": 1.19, "r²SCAN+rVV10": 1.17, "RPBE": 1.13}, {"member": "H₂", "note": "In HSE06 and r²SCAN the H that is given off ends bonded to Si97, and not as a free atom.", "HSE06": 0.75, "HISS": 0.89, "LC-ωPBE": 1.09, "r²SCAN": 0.65, "r²SCAN+rVV10": 0.66, "RPBE": 0.66}, {"member": "H₂O", "note": "In HSE06 and r²SCAN the H that is given off ends bonded to Si90, and not as a free atom. In r²SCAN another route's end, with the products placed otherwise, lies 0.09 eV under this one's, so the barrier from there is that much higher.", "HSE06": 1.1, "HISS": 1.28, "LC-ωPBE": 1.29, "r²SCAN": 0.99, "r²SCAN+rVV10": 0.98, "RPBE": 0.93}], "agreement": {"margin": 0.05, "all methods": {"on_each_member's_sign": {"agree": 3, "disagree": 0}, "on_each_pair's_order": {"agree": 3, "disagree": 0}}, "HISS against HSE06": {"on_each_member's_sign": {"agree": 3, "disagree": 0}, "on_each_pair's_order": {"agree": 3, "disagree": 0}, "mean_difference": 0.17, "mean_absolute_difference_as_percent_of_the_mean_size": 16.0, "mean_absolute_difference_in_changes_between_members_as_percent_of_their_mean_size": 8.6}, "LC-ωPBE against HSE06": {"on_each_member's_sign": {"agree": 3, "disagree": 0}, "on_each_pair's_order": {"agree": 3, "disagree": 0}, "mean_difference": 0.273, "mean_absolute_difference_as_percent_of_the_mean_size": 25.8, "mean_absolute_difference_in_changes_between_members_as_percent_of_their_mean_size": 25.9}, "r²SCAN against HSE06": {"on_each_member's_sign": {"agree": 3, "disagree": 0}, "on_each_pair's_order": {"agree": 3, "disagree": 0}, "mean_difference": -0.117, "mean_absolute_difference_as_percent_of_the_mean_size": 11.0, "mean_absolute_difference_in_changes_between_members_as_percent_of_their_mean_size": 6.9}, "r²SCAN+rVV10 against HSE06": {"on_each_member's_sign": {"agree": 3, "disagree": 0}, "on_each_pair's_order": {"agree": 3, "disagree": 0}, "mean_difference": -0.123, "mean_absolute_difference_as_percent_of_the_mean_size": 11.6, "mean_absolute_difference_in_changes_between_members_as_percent_of_their_mean_size": 12.1}, "RPBE against HSE06": {"on_each_member's_sign": {"agree": 3, "disagree": 0}, "on_each_pair's_order": {"agree": 3, "disagree": 0}, "mean_difference": -0.153, "mean_absolute_difference_as_percent_of_the_mean_size": 14.5, "mean_absolute_difference_in_changes_between_members_as_percent_of_their_mean_size": 19.0}}}, {"quantity": "the reverse barrier, in eV", "methods_and_checks": ["Plane-wave PAW DFT, with waves that fade out about a cutoff of 510 eV and end at 561, the one k-point (¼, ¼, ¼) and 0.01 eV of Gaussian smearing. A learned potential proposed each route, and r²SCAN and HSE06 each relaxed its ends and its elastic band, unless a member's note says otherwise. The other hybrids are single points on HSE06's path, and the other functionals on r²SCAN's. Each member has its own lowest route, so the partner atoms can differ, as well as what the series changes. A route has a start and an end. Each is this route's own local minimum, with the reactants or the products side by side, and their lowest form can lie well under it. A site alone was relaxed once from the clean stack's structure, with no search for lower forms. Against 10 measured activation energies of H₂'s reaction with dangling bonds and of the H's loss, with zero-point terms, HSE06 was 0.35 eV off on average (16% of their size). That missed our marks, but beat predicting no change between like cases. The others' mean misses were: HISS 0.36 eV (17%), r²SCAN 0.39 eV (18%). At the Si and Ge of a channel, its barriers counted from H₂ in the gas were on average 0.33 eV too low (21%), and its energies to free an H atom 0.48 eV too high (18%). Some of the measured barriers count from H₂ dissolved in the oxide, which could move that first error by 0.1 eV (6%) either way. Those are all in Si, SiGe, SiC or SiO₂, and no other material's, passivant's or step's energy was checked. On SiO₂ on relaxed Si₀.₂₅Ge₀.₇₅(001): The alloy's order has two planes of pure Ge and two of half Ge in turn, which a trend with depth will follow."], "members": [{"member": "HF", "note": "In HSE06 and r²SCAN the H that is given off ends bonded to Si90, and not as a free atom. In HSE06 and r²SCAN the program warned that an end may lie above its minimum, which would make the barrier from it too low. In r²SCAN another route's end, with the products placed otherwise, lies 0.40 eV under this one's, so the barrier from there is that much higher.", "HSE06": 0.93, "HISS": 1.06, "LC-ωPBE": 1.17, "r²SCAN": 0.95, "r²SCAN+rVV10": 0.93, "RPBE": 0.84}, {"member": "H₂O", "note": "In HSE06 and r²SCAN the H that is given off ends bonded to Si90, and not as a free atom. In r²SCAN another route's end, with the products placed otherwise, lies 0.09 eV under this one's, so the barrier from there is that much higher.", "HSE06": 0.45, "HISS": 0.55, "LC-ωPBE": 0.59, "r²SCAN": 0.47, "r²SCAN+rVV10": 0.46, "RPBE": 0.39}], "agreement": {"margin": 0.05, "all methods": {"on_each_member's_sign": {"agree": 2, "disagree": 0}, "on_each_pair's_order": {"agree": 1, "disagree": 0}}, "HISS against HSE06": {"on_each_member's_sign": {"agree": 2, "disagree": 0}, "on_each_pair's_order": {"agree": 1, "disagree": 0}, "mean_difference": 0.115, "mean_absolute_difference_as_percent_of_the_mean_size": 16.7, "mean_absolute_difference_in_changes_between_members_as_percent_of_their_mean_size": 6.2}, "LC-ωPBE against HSE06": {"on_each_member's_sign": {"agree": 2, "disagree": 0}, "on_each_pair's_order": {"agree": 1, "disagree": 0}, "mean_difference": 0.19, "mean_absolute_difference_as_percent_of_the_mean_size": 27.5, "mean_absolute_difference_in_changes_between_members_as_percent_of_their_mean_size": 20.8}, "r²SCAN against HSE06": {"on_each_member's_sign": {"agree": 2, "disagree": 0}, "on_each_pair's_order": {"agree": 1, "disagree": 0}, "mean_difference": 0.02, "mean_absolute_difference_as_percent_of_the_mean_size": 2.9, "mean_absolute_difference_in_changes_between_members_as_percent_of_their_mean_size": 0.0}, "r²SCAN+rVV10 against HSE06": {"on_each_member's_sign": {"agree": 2, "disagree": 0}, "on_each_pair's_order": {"agree": 1, "disagree": 0}, "mean_difference": 0.005, "mean_absolute_difference_as_percent_of_the_mean_size": 0.7, "mean_absolute_difference_in_changes_between_members_as_percent_of_their_mean_size": 2.1}, "RPBE against HSE06": {"on_each_member's_sign": {"agree": 2, "disagree": 0}, "on_each_pair's_order": {"agree": 1, "disagree": 0}, "mean_difference": -0.075, "mean_absolute_difference_as_percent_of_the_mean_size": 10.9, "mean_absolute_difference_in_changes_between_members_as_percent_of_their_mean_size": 6.3}}}, {"quantity": "the reaction energy, in eV", "methods_and_checks": ["Plane-wave PAW DFT, with waves that fade out about a cutoff of 510 eV and end at 561, the one k-point (¼, ¼, ¼) and 0.01 eV of Gaussian smearing. A learned potential proposed each route, and r²SCAN and HSE06 each relaxed its ends and its elastic band, unless a member's note says otherwise. The other hybrids are single points on HSE06's path, and the other functionals on r²SCAN's. Each member has its own lowest route, so the partner atoms can differ, as well as what the series changes. A route has a start and an end. Each is this route's own local minimum, with the reactants or the products side by side, and their lowest form can lie well under it. A site alone was relaxed once from the clean stack's structure, with no search for lower forms. Against 10 measured activation energies of H₂'s reaction with dangling bonds and of the H's loss, with zero-point terms, HSE06 was 0.35 eV off on average (16% of their size). That missed our marks, but beat predicting no change between like cases. The others' mean misses were: HISS 0.36 eV (17%), r²SCAN 0.39 eV (18%). At the Si and Ge of a channel, its barriers counted from H₂ in the gas were on average 0.33 eV too low (21%), and its energies to free an H atom 0.48 eV too high (18%). Some of the measured barriers count from H₂ dissolved in the oxide, which could move that first error by 0.1 eV (6%) either way. Those are all in Si, SiGe, SiC or SiO₂, and no other material's, passivant's or step's energy was checked. On SiO₂ on relaxed Si₀.₂₅Ge₀.₇₅(001): The alloy's order has two planes of pure Ge and two of half Ge in turn, which a trend with depth will follow."], "members": [{"member": "HF", "note": "In HSE06 and r²SCAN the H that is given off ends bonded to Si90, and not as a free atom. In HSE06 and r²SCAN the program warned that an end may lie above its minimum, which would make the barrier from it too low. In r²SCAN another route's end, with the products placed otherwise, lies 0.40 eV under this one's, so the barrier from there is that much higher.", "HSE06": 0.4, "HISS": 0.46, "LC-ωPBE": 0.45, "r²SCAN": 0.24, "r²SCAN+rVV10": 0.24, "RPBE": 0.3}, {"member": "H₂O", "note": "In HSE06 and r²SCAN the H that is given off ends bonded to Si90, and not as a free atom. In r²SCAN another route's end, with the products placed otherwise, lies 0.09 eV under this one's, so the barrier from there is that much higher.", "HSE06": 0.65, "HISS": 0.74, "LC-ωPBE": 0.7, "r²SCAN": 0.52, "r²SCAN+rVV10": 0.51, "RPBE": 0.54}], "agreement": {"margin": 0.05, "all methods": {"on_each_member's_sign": {"agree": 2, "disagree": 0}, "on_each_pair's_order": {"agree": 1, "disagree": 0}}, "HISS against HSE06": {"on_each_member's_sign": {"agree": 2, "disagree": 0}, "on_each_pair's_order": {"agree": 1, "disagree": 0}, "mean_difference": 0.075, "mean_absolute_difference_as_percent_of_the_mean_size": 14.3, "mean_absolute_difference_in_changes_between_members_as_percent_of_their_mean_size": 12.0}, "LC-ωPBE against HSE06": {"on_each_member's_sign": {"agree": 2, "disagree": 0}, "on_each_pair's_order": {"agree": 1, "disagree": 0}, "mean_difference": 0.05, "mean_absolute_difference_as_percent_of_the_mean_size": 9.5, "mean_absolute_difference_in_changes_between_members_as_percent_of_their_mean_size": 0.0}, "r²SCAN against HSE06": {"on_each_member's_sign": {"agree": 2, "disagree": 0}, "on_each_pair's_order": {"agree": 1, "disagree": 0}, "mean_difference": -0.145, "mean_absolute_difference_as_percent_of_the_mean_size": 27.6, "mean_absolute_difference_in_changes_between_members_as_percent_of_their_mean_size": 12.0}, "r²SCAN+rVV10 against HSE06": {"on_each_member's_sign": {"agree": 2, "disagree": 0}, "on_each_pair's_order": {"agree": 1, "disagree": 0}, "mean_difference": -0.15, "mean_absolute_difference_as_percent_of_the_mean_size": 28.6, "mean_absolute_difference_in_changes_between_members_as_percent_of_their_mean_size": 8.0}, "RPBE against HSE06": {"on_each_member's_sign": {"agree": 2, "disagree": 0}, "on_each_pair's_order": {"agree": 1, "disagree": 0}, "mean_difference": -0.105, "mean_absolute_difference_as_percent_of_the_mean_size": 20.0, "mean_absolute_difference_in_changes_between_members_as_percent_of_their_mean_size": 4.0}}}, {"quantity": "the top's height over the separated reactants, with the site neutral, any molecule in the gas and any carrier at the band edge of Si₀.₂₅Ge₀.₇₅, in eV", "methods_and_checks": ["Plane-wave PAW DFT, with waves that fade out about a cutoff of 510 eV and end at 561, the one k-point (¼, ¼, ¼) and 0.01 eV of Gaussian smearing. A learned potential proposed each route, and r²SCAN and HSE06 each relaxed its ends and its elastic band, unless a member's note says otherwise. The other hybrids are single points on HSE06's path, and the other functionals on r²SCAN's. Each member has its own lowest route, so the partner atoms can differ, as well as what the series changes. A route has a start and an end. Each is this route's own local minimum, with the reactants or the products side by side, and their lowest form can lie well under it. A site alone was relaxed once from the clean stack's structure, with no search for lower forms. Against 10 measured activation energies of H₂'s reaction with dangling bonds and of the H's loss, with zero-point terms, HSE06 was 0.35 eV off on average (16% of their size). That missed our marks, but beat predicting no change between like cases. The others' mean misses were: HISS 0.36 eV (17%), r²SCAN 0.39 eV (18%). At the Si and Ge of a channel, its barriers counted from H₂ in the gas were on average 0.33 eV too low (21%), and its energies to free an H atom 0.48 eV too high (18%). Some of the measured barriers count from H₂ dissolved in the oxide, which could move that first error by 0.1 eV (6%) either way. Those are all in Si, SiGe, SiC or SiO₂, and no other material's, passivant's or step's energy was checked. On SiO₂ on relaxed Si₀.₂₅Ge₀.₇₅(001): The alloy's order has two planes of pure Ge and two of half Ge in turn, which a trend with depth will follow."], "members": [{"member": "HF", "note": "In HSE06 and r²SCAN the H that is given off ends bonded to Si90, and not as a free atom. In HSE06 and r²SCAN the program warned that an end may lie above its minimum, which would make the barrier from it too low. In r²SCAN another route's end, with the products placed otherwise, lies 0.40 eV under this one's, so the barrier from there is that much higher.", "HSE06": 1.25, "HISS": 1.4, "LC-ωPBE": 1.54, "r²SCAN": 0.96, "r²SCAN+rVV10": 0.8, "RPBE": 1.29}, {"member": "H₂", "note": "In HSE06 and r²SCAN the H that is given off ends bonded to Si97, and not as a free atom.", "HSE06": 0.8, "HISS": 0.92, "LC-ωPBE": 1.14, "r²SCAN": 0.65, "r²SCAN+rVV10": 0.56, "RPBE": 0.85}, {"member": "H₂O", "note": "In HSE06 and r²SCAN the H that is given off ends bonded to Si90, and not as a free atom. In r²SCAN another route's end, with the products placed otherwise, lies 0.09 eV under this one's, so the barrier from there is that much higher.", "HSE06": 1.09, "HISS": 1.22, "LC-ωPBE": 1.28, "r²SCAN": 0.79, "r²SCAN+rVV10": 0.59, "RPBE": 1.28}], "agreement": {"margin": 0.05, "all methods": {"on_each_member's_sign": {"agree": 3, "disagree": 0}, "on_each_pair's_order": {"agree": 1, "disagree": 0, "too_close_to_tell": 2}}, "HISS against HSE06": {"on_each_member's_sign": {"agree": 3, "disagree": 0}, "on_each_pair's_order": {"agree": 3, "disagree": 0}, "mean_difference": 0.133, "mean_absolute_difference_as_percent_of_the_mean_size": 12.7, "mean_absolute_difference_in_changes_between_members_as_percent_of_their_mean_size": 6.7}, "LC-ωPBE against HSE06": {"on_each_member's_sign": {"agree": 3, "disagree": 0}, "on_each_pair's_order": {"agree": 3, "disagree": 0}, "mean_difference": 0.273, "mean_absolute_difference_as_percent_of_the_mean_size": 26.1, "mean_absolute_difference_in_changes_between_members_as_percent_of_their_mean_size": 33.3}, "r²SCAN against HSE06": {"on_each_member's_sign": {"agree": 3, "disagree": 0}, "on_each_pair's_order": {"agree": 3, "disagree": 0}, "mean_difference": -0.247, "mean_absolute_difference_as_percent_of_the_mean_size": 23.6, "mean_absolute_difference_in_changes_between_members_as_percent_of_their_mean_size": 33.3}, "r²SCAN+rVV10 against HSE06": {"on_each_member's_sign": {"agree": 3, "disagree": 0}, "on_each_pair's_order": {"agree": 2, "disagree": 0, "too_close_to_tell": 1}, "mean_difference": -0.397, "mean_absolute_difference_as_percent_of_the_mean_size": 37.9, "mean_absolute_difference_in_changes_between_members_as_percent_of_their_mean_size": 57.8}, "RPBE against HSE06": {"on_each_member's_sign": {"agree": 3, "disagree": 0}, "on_each_pair's_order": {"agree": 2, "disagree": 0, "too_close_to_tell": 1}, "mean_difference": 0.0933, "mean_absolute_difference_as_percent_of_the_mean_size": 8.9, "mean_absolute_difference_in_changes_between_members_as_percent_of_their_mean_size": 33.3}}}, {"quantity": "the reaction energy between the separated reactants and products, in eV", "methods_and_checks": ["Plane-wave PAW DFT, with waves that fade out about a cutoff of 510 eV and end at 561, the one k-point (¼, ¼, ¼) and 0.01 eV of Gaussian smearing. A learned potential proposed each route, and r²SCAN and HSE06 each relaxed its ends and its elastic band, unless a member's note says otherwise. The other hybrids are single points on HSE06's path, and the other functionals on r²SCAN's. Each member has its own lowest route, so the partner atoms can differ, as well as what the series changes. A route has a start and an end. Each is this route's own local minimum, with the reactants or the products side by side, and their lowest form can lie well under it. A site alone was relaxed once from the clean stack's structure, with no search for lower forms. Against 10 measured activation energies of H₂'s reaction with dangling bonds and of the H's loss, with zero-point terms, HSE06 was 0.35 eV off on average (16% of their size). That missed our marks, but beat predicting no change between like cases. The others' mean misses were: HISS 0.36 eV (17%), r²SCAN 0.39 eV (18%). At the Si and Ge of a channel, its barriers counted from H₂ in the gas were on average 0.33 eV too low (21%), and its energies to free an H atom 0.48 eV too high (18%). Some of the measured barriers count from H₂ dissolved in the oxide, which could move that first error by 0.1 eV (6%) either way. Those are all in Si, SiGe, SiC or SiO₂, and no other material's, passivant's or step's energy was checked. On SiO₂ on relaxed Si₀.₂₅Ge₀.₇₅(001): The alloy's order has two planes of pure Ge and two of half Ge in turn, which a trend with depth will follow."], "members": [{"member": "HF", "note": "In HSE06 and r²SCAN the H that is given off ends bonded to Si90, and not as a free atom. In HSE06 and r²SCAN the program warned that an end may lie above its minimum, which would make the barrier from it too low. In r²SCAN another route's end, with the products placed otherwise, lies 0.40 eV under this one's, so the barrier from there is that much higher.", "HSE06": 1.09, "HISS": 1.02, "LC-ωPBE": 0.91, "r²SCAN": 0.98, "r²SCAN+rVV10": 0.9, "RPBE": 1.27}, {"member": "H₂", "note": "In HSE06 and r²SCAN the H that is given off ends bonded to Si97, and not as a free atom.", "HSE06": 1.28, "HISS": 1.2, "LC-ωPBE": 1.13, "r²SCAN": 1.38, "r²SCAN+rVV10": 1.35, "RPBE": 1.51}], "agreement": {"margin": 0.05, "all methods": {"on_each_member's_sign": {"agree": 2, "disagree": 0}, "on_each_pair's_order": {"agree": 1, "disagree": 0}}, "HISS against HSE06": {"on_each_member's_sign": {"agree": 2, "disagree": 0}, "on_each_pair's_order": {"agree": 1, "disagree": 0}, "mean_difference": -0.075, "mean_absolute_difference_as_percent_of_the_mean_size": 6.3, "mean_absolute_difference_in_changes_between_members_as_percent_of_their_mean_size": 5.3}, "LC-ωPBE against HSE06": {"on_each_member's_sign": {"agree": 2, "disagree": 0}, "on_each_pair's_order": {"agree": 1, "disagree": 0}, "mean_difference": -0.165, "mean_absolute_difference_as_percent_of_the_mean_size": 13.9, "mean_absolute_difference_in_changes_between_members_as_percent_of_their_mean_size": 15.8}, "r²SCAN against HSE06": {"on_each_member's_sign": {"agree": 2, "disagree": 0}, "on_each_pair's_order": {"agree": 1, "disagree": 0}, "mean_difference": -0.005, "mean_absolute_difference_as_percent_of_the_mean_size": 8.9, "mean_absolute_difference_in_changes_between_members_as_percent_of_their_mean_size": 110.5}, "r²SCAN+rVV10 against HSE06": {"on_each_member's_sign": {"agree": 2, "disagree": 0}, "on_each_pair's_order": {"agree": 1, "disagree": 0}, "mean_difference": -0.06, "mean_absolute_difference_as_percent_of_the_mean_size": 11.0, "mean_absolute_difference_in_changes_between_members_as_percent_of_their_mean_size": 136.8}, "RPBE against HSE06": {"on_each_member's_sign": {"agree": 2, "disagree": 0}, "on_each_pair's_order": {"agree": 1, "disagree": 0}, "mean_difference": 0.205, "mean_absolute_difference_as_percent_of_the_mean_size": 17.3, "mean_absolute_difference_in_changes_between_members_as_percent_of_their_mean_size": 26.3}}}]}